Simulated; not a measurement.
{"formula": "MnSO3·3H2O", "space_group": "P2_1/c", "property": "refractive index and optical absorption", "method": {"name": "r²SCAN+U+rVV10 by independent particles, moved to HSE06's gap, without excitons, local fields, phonons or spin–orbit coupling", "program": "dft", "known_error": "We have no test on magnets, and in our tests on 54 other crystals with direct gaps over 1.2 eV, it missed the refractive index measured below the gap by 3% on average."}, "notes": ["In a magnet one shift for all transitions is crude, and those within an ion's own shell, which colour many such crystals, are missing. Local fields would lower the index and the absorption most for light polarised perpendicular to its layers. In our tests on four layered semiconductors, that index less the one within the layers was 0.2 to 0.6 too high, so a large birefringence may be half the real one, and a small one many times too small or of the wrong sign.", "The onsets share the error of HSE06's gap. We have no test on such salts of divalent manganese, and in our tests on ten ionic halides without moments, to which it gave 4 to 6 eV, HSE06 was 1.1 to 2.6 eV narrower than the measured band gap.", "Coordinates of k are in the reciprocal axes of the conventional cell.", "The remaining notes are on the crystal's structure and ground state.", "In our tests on oxides of divalent Mn or Ni, the gap in r²SCAN with a U was mostly too narrow, by up to 1.8 eV.", "r²SCAN+U+rVV10 can choose the wrong magnetic order, or give one to a crystal that really has none."], "values": {"refractive_index_at_long_wavelengths": 1.63, "electronic_permittivity": 2.65, "refractive_index_at_589_nm": 1.64, "refractive_index_at_589_nm_by_polarisation": {"nearly perpendicular to the bc plane": 1.62, "along b": 1.64, "at 7° from c": 1.67}, "birefringence_at_long_wavelengths": 0.039, "birefringence_at_589_nm": 0.042, "abbe_number": 57, "onset_of_direct_absorption_at_1_per_μm_eV": 6.3, "onset_above_band_gap_eV": 0.08, "onset_of_direct_absorption_at_10_per_μm_eV": 6.95, "direct_absorption_at_589_nm_per_μm": 0, "efficiency_of_an_ideal_solar_cell_0.5_μm_thick_by_direct_absorption_percent": 0.0}, "measured": ["Measured on MnSO3(H2O)3 (gravegliaite, Pnma): refractive index 1.636 (single crystal, at 589 nm, greatest principal value).", "Measured on MnSO3(H2O)3 (gravegliaite, Pnma): refractive index 1.59 (single crystal, at 589 nm, least principal value)."], "structure": {"cell": {"a": 6.638, "b": 8.74, "c": 10.384, "beta": 123.69}, "sites": [["Mn", "4e", 0.2168, 0.2402, 0.1415], ["H", "4e", 0.2202, 0.5224, 0.4784], ["H", "4e", 0.3083, 0.6852, 0.7685], ["H", "4e", 0.3199, 0.6751, 0.1006], ["H", "4e", 0.4739, 0.5419, 0.8532], ["H", "4e", 0.4836, 0.0049, 0.131], ["H", "4e", 0.471, 0.6757, 0.0242], ["S", "4e", 0.0003, 0.5701, 0.1736], ["O", "4e", 0.0437, 0.6399, 0.3228], ["O", "4e", 0.0575, 0.7044, 0.1], ["O", "4e", 0.2134, 0.0398, 0.7321], ["O", "4e", 0.3125, 0.0343, 0.0763], ["O", "4e", 0.4669, 0.6542, 0.8585], ["O", "4e", 0.4832, 0.6601, 0.1226]], "relaxed_in": "r²SCAN+U+rVV10 (U = 1.7 eV on Mn)", "starting_structure": "a calculated one from the Materials Project"}, "ground_state": {"method": "r²SCAN+U+rVV10", "program": "dft", "energy_above_hull_meV_per_atom": 28, "magnetic_order": "antiferromagnetic"}, "notes_on_the_results": {"notes": ["Every transition is moved up by 1.14 eV, which makes the least direct gap 6.22 eV, as in HSE06. That is also its band gap.", "The transition across r²SCAN+U+rVV10's least direct gap, at a point near k = (0.02, 0, −0.13), is forbidden or nearly so: its Kane energy 2|p|²/m is under 0.01 eV. The first transition at that point whose mean Kane energy is 1 eV or more lies 1.61 eV higher.", "The polarisations' onsets lie close together: their spread, from where one reaches 1 per μm to where all do, is 0.04 eV.", "Up to 13 eV, the mean ε₂, smoothed, has peaks of 2.2 at 7.9 eV and 2.3 at 10.3 eV."]}, "run_times": {"this_property": ["HSE06 single point with band energies (56 atoms, 12 k-points, bands at 8 k-points, spin-polarised): 3.1 min on 16 vCPUs (AMD EPYC).", "r²SCAN+U+rVV10 single point with independent-particle optics, 2 runs (56 atoms, 90 k-points, spin-polarised): 3.1 min (1 k-point for the optics, 108 empty bands) and 28 min (147 empty bands) on 16 vCPUs (AMD EPYC).", "Together these used 9.2 vCPU-hours."]}}